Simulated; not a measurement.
{"formula": "LiCe3SiS7", "space_group": "P6_3", "property": "relaxed structure and formation energy", "method": {"name": "r²SCAN", "program": "dft", "known_error": "On compounds other than oxides and halides in our tests, it missed measured formation enthalpies by 0.06 eV per atom and volumes by 1.6% on average. Its competing phases and elements may have used any of our builds. Put on one zero, their energies agreed within 0.13 meV per atom in nine of ten, but about one magnetic run in fifty ended in another state."}, "notes": ["A learned potential took the relaxation's first steps, and DFT finished it. No distortion of lower symmetry was looked for, except any that an order of spins or orbitals brings, so the crystal may be unstable against one.", "The hull is built from a list of measured and predicted phases of these elements, in the same method. Most of those were relaxed by a learned potential and then loosely by DFT, which in a few left the potential's cell as it was.", "A label such as S1 counts that element's sites, in the structure's order.", "The formation energy is relative to bcc Li, fcc Ce, diamond Si and orthorhombic S₈.", "Our list of phases has no other structure of this formula, so none was compared.", "r²SCAN leaves the 4f electron of trivalent Ce at the Fermi level, which can make an insulator a metal. A partly filled 4f shell has several states in r²SCAN, and a calculation can end in one that is up to 0.1 eV per atom above the lowest.", "r²SCAN can choose the wrong magnetic order, or give one to a crystal that really has none.", "The moment on Ce is the spin alone, without the orbital moment, which opposes the spin and is usually larger."], "caution": "Some of these results are doubtful; see the notes after them.", "structure": {"cell": {"a": 10.262, "c": 5.77}, "sites": [["Li", "2a", 0, 0, 0], ["Ce", "6c", 0.1257, 0.3576, 0.2623], ["Si", "2b", "1/3", "2/3", 0.8479], ["S", "2b", "1/3", "2/3", 0.4839], ["S", "6c", 0.0842, 0.2425, 0.7432], ["S", "6c", 0.1139, 0.5892, 0.9874]], "relaxed_in": "r²SCAN", "before_relaxation": {"source": "a guess, made by putting other elements into another crystal's structure, and relaxing or resizing it with learned potentials", "space_group": "P6_3", "cell": {"a": 10.279, "c": 5.736}, "sites": [["Li", "2a", 0, 0, 0], ["Ce", "6c", 0.1214, 0.3566, 0.2579], ["Si", "2b", "1/3", "2/3", 0.8447], ["S", "2b", "1/3", "2/3", 0.4805], ["S", "6c", 0.0813, 0.2422, 0.745], ["S", "6c", 0.1154, 0.592, 0.9857]]}}, "values": {"formation_energy_eV_per_atom": -1.964, "energy_above_hull_meV_per_atom": 0, "cohesive_energy_eV_per_atom": 5.2, "band_gap_eV": 0.85, "gap_is_direct": true, "least_direct_gap_eV": 0.85, "density_g_per_cm3": 4.29, "volume_Å3_per_atom": 21.92, "magnetic_order": "ferromagnetic", "kind_of_order_is_decided_in_this_method": false, "net_moment_μB_per_formula_unit": 3.0, "dimensions_of_bonding": 3, "is_polar": true, "nearest_neighbours_Å": {"Si–S": 2.1, "Li–S": 2.6, "Ce–S": 2.84}, "neighbours": {"Li": "6 S (3 at 2.60 and 3 at 2.64 Å) [LiS₆ octahedron, angles 87 to 94°]", "Ce": "8 S at 2.84 to 3.17 Å", "Si": "4 S (1 at 2.10 and 3 at 2.14 Å) [SiS₄ tetrahedron]", "S1": "1 Si at 2.10 Å and 3 Ce at 3.08 Å", "S2": "2 Li at 2.60 and 2.64 Å and 4 Ce at 2.84 to 3.17 Å", "S3": "1 Si at 2.14 Å and 3 Ce (1 at 2.91, 1 at 3.00 and 1 at 3.06 Å)"}, "shortest_distances_of_other_pairs_Å": {"Li–Li": 2.88, "Li–Ce": 3.5, "Ce–Si": 3.68}, "lowest_mixture_of_other_formulas": [{"formula": "LiCe6Si2S14", "space_group": "P3", "share_of_atoms": 0.719, "formation_energy_eV_per_atom": -1.946, "structure_is_by_analogy": true}, {"formula": "Ce2S3", "space_group": "Pnma", "share_of_atoms": 0.156, "formation_energy_eV_per_atom": -2.422, "structure_is_from": "the Materials Project"}, {"formula": "Li4SiS4", "space_group": "P-42_1c", "share_of_atoms": 0.117, "formation_energy_eV_per_atom": -1.344, "structure_is_by_analogy": true}, {"formula": "Si", "share_of_atoms": 0.008}], "energy_above_that_mixture_meV_per_atom": -29}, "measured": ["Measured: density 4.338 g/cm³ (hexagonal, calculated from lattice parameters)."], "notes_on_the_results": {"notes": ["Through its 6 S, Li shares faces with 2 Li and 6 Ce, and corners with 6 Ce. Through its 8 S, Ce shares faces with 2 Li and 2 Ce, edges with 4 Ce and 1 Si, and corners with 2 Li, 6 Ce and 2 Si. Through its 4 S, Si shares edges with 3 Ce, and corners with 6 Ce.", "The relaxed crystal is itself among the listed phases, one built by analogy with a form of Ce₃CuSiS₇.", "The magnetic order is undecided, since the lowest states are too close to rank with confidence.", "The magnetic order is in doubt, since the runs that ranked the orders may have filled the orbitals differently.", "The band gap is direct, at K. Both edges of the gap belong to the majority spin. The valence bands are as high at Γ, to within 0.01 eV.", "Beside the open 4f shell of trivalent Ce, the gap in r²SCAN usually opens at the 4f levels, and one of this size was typically a third of HSE06's in our tests."]}, "run_times": {"relaxation_and_ground_state": ["The learned potential PET-MAD, first guess at the structure, which DFT may not use (24 atoms): 10 s on 4 vCPUs (Intel Xeon).", "r²SCAN single point (24 atoms, 36 k-points, spin-polarised): 29 min on 4 vCPUs (Intel Xeon).", "r²SCAN single point, 15 runs (spin-polarised): from 96 s (24 atoms, 45 k-points, light settings) to 53 min (24 atoms, 128 k-points) on 16 vCPUs (Intel Xeon), summing to 5.0 h.", "r²SCAN single point, 5 runs (spin-polarised): from 32 min (24 atoms, 112 k-points) to 49 min (48 atoms, 48 k-points) on 32 vCPUs (Intel Xeon), summing to 3.3 h.", "r²SCAN relaxation, with its SCF unconverged, 2 runs (24 atoms, 45 k-points, spin-polarised): 4.0 to 7.3 min each on 16 vCPUs (Intel Xeon).", "r²SCAN relaxation, 2 runs (24 atoms, 45 k-points, spin-polarised): 15 min (2 steps) and 23 min (8 steps) on 16 vCPUs (Intel Xeon).", "r²SCAN relaxation, 2 runs (spin-polarised, 2 steps): 18 min (24 atoms, 45 k-points) and 52 min (48 atoms, 24 k-points) on 32 vCPUs (Intel Xeon).", "r²SCAN single point (24 atoms, 45 k-points, light settings): 38 s on 4 vCPUs (Intel Xeon).", "r²SCAN single point, 10 runs (spin-polarised): from 50 s (24 atoms, 45 k-points, light settings) to 5.4 min (24 atoms, 128 k-points) on 16 vCPUs, summing to 22 min.", "r²SCAN relaxation, 2 runs (spin-polarised, 2 steps): 83 s (48 atoms, 24 k-points) and 1.7 min (24 atoms, 45 k-points) on 16 vCPUs.", "r²SCAN single point, with its SCF unconverged (48 atoms, 48 k-points, spin-polarised, light settings): 21 min on 16 vCPUs (Intel Xeon).", "r²SCAN single point with band energies, 2 runs (24 atoms, 128 k-points, spin-polarised): 24 min (bands at 14 k-points) and 24 min (bands at 53 k-points) on 16 vCPUs (Intel Xeon).", "Together these used 263 vCPU-hours."]}}